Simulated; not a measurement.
{"formula": "HoRhIn", "space_group": "P-62m", "property": "electric field gradients and quadrupole couplings", "method": {"name": "r²SCAN", "program": "our DFT code", "known_error": "In our tests on 74 crystals, 83 quadrupole couplings of various elements lay typically 10% from the measured ones, and within 25% four times in five, though small ones can be far off."}, "notes": ["The gradients are for atoms at rest. Vzz is the tensor's principal value of largest size. A coupling is the size of eQVzz/h, for the isotope's tabulated quadrupole moment Q (Stone, IAEA, INDC(NDS)-0833, 2021). A site's number counts its element's sites in the structure's order.", "Spin–orbit coupling is left out, which can move the gradients at and beside In. In our tests it moved some heavy elements' by next to nothing, and Bi's in Bi₂Se₃ by over half.", "In our tests on five metals of lanthanides with 4f in the core, each relaxed in both codes, our DFT code's and VASP's gradients at atoms other than the lanthanide and Pt differed by up to a quarter, and small ones and their asymmetries by more.", "Any hyperfine field from the 4f moments of Ho is left out.", "The remaining notes are on the crystal's structure and ground state.", "A real form can lie above another if it is made at high pressure or temperature. DFT can also misrank two forms, as r²SCAN puts rutile above anatase, and hcp Co above bcc.", "Ho is calculated as trivalent, with its 4f electrons held in the core, so their moment and levels are left out. Its PAW file is pslibrary's, regenerated with an added f projector that was set by agreement with VASP."], "caution": "Some of these results are doubtful; see the notes after them.", "values": {"sites": {"Ho": {"Vzz_1e21_V_per_m2": null}, "Rh1": {"Vzz_1e21_V_per_m2": 5.08, "asymmetry": 0.0}, "Rh2": {"Vzz_1e21_V_per_m2": 11.1, "asymmetry": 0.0}, "In": {"Vzz_1e21_V_per_m2": -2.62, "asymmetry": 0.26, "Vzz_axis": "at right angles to c", "isotope": "115In", "quadrupole_coupling_size_MHz": 48.8, "highest_NQR_line_MHz": 8.09}}}, "structure": {"cell": {"a": 7.457, "c": 3.88}, "sites": [["Ho", "3f", 0.4062, 0, 0], ["Rh", "1a", 0, 0, 0], ["Rh", "2d", "1/3", "2/3", 0.5], ["In", "3g", 0.7428, 0, 0.5]], "relaxed_in": "r²SCAN", "starting_structure": "a measured one from the Crystallography Open Database"}, "ground_state": {"method": "r²SCAN", "program": "our DFT code", "energy_above_hull_meV_per_atom": 7, "magnetic_order_without_4f_moments": "none"}, "notes_on_the_results": {"notes": ["In 10²¹ V/m², Vzz comes out as −4.24 (asymmetry 0.28) at Ho. That isn't given as a value, since the 4f electrons are frozen as a round shell, which leaves out their own gradient.", "By Löwdin's projections, In's p orbital along the axis of Vzz holds 0.74 electrons, and the two across it 0.76 each on average. These counts move charge from anions to cations, so they compare only between sites with like neighbours, and to about 0.03 electron. In our tests an imbalance of under 0.2 electron followed the gradient poorly.", "At Rh1 and Rh2, a coarser mesh of k-points may change the gradient by up to a quarter, or by 0.04 × 10²¹ V/m² where it is small.", "The remaining notes are on the crystal's structure and ground state.", "The crystal lies 7 meV per atom above another structure of this formula, one built by analogy with a form of LuRhIn, in space group Pnma."]}, "run_times": {"this_property": ["Our DFT code, r²SCAN single point with electric field gradients (9 atoms, 2,541 k-points): 24 s on 16 vCPUs (AMD EPYC).", "Our DFT code, r²SCAN single point with electric field gradients (9 atoms, 1,296 k-points): 60 s on 4 vCPUs (AMD EPYC).", "Our DFT code, r²SCAN single point (9 atoms, 637 k-points): 55 s on 4 vCPUs (AMD EPYC).", "Together these used 14 vCPU-minutes."]}}